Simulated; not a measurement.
{"formula": "C4H8I2N4Zn", "space_group": "P2_1/c", "property": "relaxed structure and formation energy", "method": {"name": "r²SCAN+rVV10", "program": "dft", "known_error": "On molecular and organic crystals with hydrogen in our tests, none with a Hubbard U, it put 14 formation energies 0.1 eV per atom below their measured enthalpies, and made volumes 5% too small, on average. Its competing phases and elements may have used any of our builds. Put on one zero, their energies agreed within 0.13 meV per atom in nine of ten, but about one magnetic run in fifty ended in another state."}, "notes": ["The values with spin–orbit coupling rest on a further run, with no atom moved. All the others leave it out.", "The hull is built from a list of measured and predicted phases of these elements, in the same method. Most of those were relaxed by a learned potential and then loosely by DFT, which in a few left the potential's cell as it was.", "The formation energy leaves out zero-point energy, which matters with so much hydrogen, and in our tests those of compounds rich in N–H bonds lay 0.06 to 0.19 eV per atom below their measured enthalpies.", "The cohesive energy is relative to free atoms, and not to free molecules.", "An organic compound can lie far above the hull and still keep, since its bonds change only over high barriers.", "The groups are judged by their atoms' distances, and leave out bonds to metals.", "A label such as C1 counts that element's sites, in the structure's order.", "The formation energy is relative to hcp Zn, graphite, N₂ molecules, H₂ molecules and solid I₂.", "Our list of phases has no other structure of this formula, so none was compared.", "In a crystal of molecules, the gap in r²SCAN+rVV10 was typically 35 to 45% narrower than by G₀W₀ in our tests.", "With spin–orbit coupling a gap in r²SCAN+rVV10 is usually too narrow, so it needn't be nearer the real one than the gap without."], "caution": "Some of these results are doubtful; see the notes after them.", "structure": {"cell": {"a": 7.455, "b": 13.035, "c": 11.194, "beta": 102.79}, "sites": [["Zn", "4e", 0.0761, 0.0965, 0.3967], ["C", "4e", 0.2059, 0.5282, 0.3807], ["C", "4e", 0.2159, 0.027, 0.7678], ["C", "4e", 0.3186, 0.1299, 0.6422], ["C", "4e", 0.4359, 0.2039, 0.5958], ["N", "4e", 0.1193, 0.0105, 0.656], ["N", "4e", 0.1828, 0.0754, 0.5774], ["N", "4e", 0.3391, 0.1024, 0.7616], ["N", "4e", 0.4651, 0.1398, 0.8628], ["H", "4e", 0.0876, 0.5793, 0.3648], ["H", "4e", 0.1962, 0.0263, 0.953], ["H", "4e", 0.3314, 0.5732, 0.4118], ["H", "4e", 0.3532, 0.2339, 0.0467], ["H", "4e", 0.4065, 0.6185, 0.6458], ["H", "4e", 0.4583, 0.218, 0.8588], ["H", "4e", 0.461, 0.736, 0.8292], ["H", "4e", 0.5058, 0.1642, 0.533], ["I", "4e", 0.0681, 0.7247, 0.6322], ["I", "4e", 0.3333, 0.0733, 0.2791]], "relaxed_in": "r²SCAN+rVV10", "before_relaxation": {"source": "a measured one from the Crystallography Open Database", "space_group": "P2_1/c", "cell": {"a": 7.467, "b": 13.442, "c": 11.412, "beta": 102.6}, "sites": [["Zn", "4e", 0.0751, 0.0947, 0.3967], ["C", "4e", 0.2035, 0.5234, 0.3741], ["C", "4e", 0.215, 0.0286, 0.7633], ["C", "4e", 0.3137, 0.1303, 0.6401], ["C", "4e", 0.4265, 0.2049, 0.5964], ["N", "4e", 0.119, 0.0117, 0.6541], ["N", "4e", 0.1793, 0.0755, 0.5763], ["N", "4e", 0.3344, 0.1026, 0.7567], ["N", "4e", 0.4608, 0.1397, 0.8571], ["H", "4e", 0.0954, 0.5642, 0.36], ["H", "4e", 0.1975, 0.0244, 0.9356], ["H", "4e", 0.3101, 0.5645, 0.3993], ["H", "4e", 0.3492, 0.2431, 0.0556], ["H", "4e", 0.431, 0.632, 0.655], ["H", "4e", 0.463, 0.2033, 0.853], ["H", "4e", 0.4867, 0.7325, 0.8369], ["H", "4e", 0.491, 0.1741, 0.5418], ["I", "4e", 0.0692, 0.7327, 0.6341], ["I", "4e", 0.3333, 0.0676, 0.2849]]}}, "values": {"formation_energy_eV_per_atom": -0.187, "energy_above_hull_meV_per_atom": 192, "cohesive_energy_eV_per_atom": 4.04, "band_gap_eV": 4.24, "gap_is_direct": false, "least_direct_gap_eV": 4.25, "density_g_per_cm3": 2.7, "volume_Å3_per_atom": 13.96, "magnetic_order": "none", "formation_energy_with_spin_orbit_eV_per_atom": -0.184, "band_gap_with_spin_orbit_eV": 4.02, "least_direct_gap_with_spin_orbit_eV": 4.03, "covalent_groups_of_non_metals_per_formula_unit": {"C4H8N4": 1}, "dimensions_of_bonding": 0, "is_polar": false, "nearest_neighbours_Å": {"N–H": 1.02, "C–H": 1.09, "C–N": 1.32, "Zn–N": 2.01, "Zn–I": 2.56}, "neighbours": {"Zn": "2 N at 2.01 and 2.02 Å (107° apart) and 2 I at 2.56 and 2.57 Å [ZnN₂I₂ tetrahedron]", "C1 and C4": "3 H at 1.09 Å and 1 C at 1.47 Å", "C2 and C3": "2 N at 1.32 to 1.36 Å and 1 C at 1.47 Å", "N1 and N2": "1 C at 1.32 Å, 1 N at 1.38 Å (C–N–N 108°) and 1 Zn at 2.01 to 2.02 Å", "N3": "2 C at 1.36 Å and 1 N at 1.39 Å", "N4": "2 H at 1.02 Å (108° apart) and 1 N at 1.39 Å", "H1, H2, H3, H4, H7 and H8": "1 C at 1.09 Å", "H5 and H6": "1 N at 1.02 Å, facing 1 I at 2.85 to 2.95 Å (N–H···I 134 to 161°)", "I1 and I2": "1 Zn at 2.56 to 2.57 Å"}, "shortest_distances_of_other_pairs_Å": {"Zn–Zn": 3.76}, "lowest_mixture_of_other_formulas": [{"formula": "Zn(NH3)2I2", "space_group": "Fmm2", "share_of_atoms": 0.579, "formation_energy_eV_per_atom": -0.549, "structure_is_from": "our own calculations"}, {"formula": "C3H6N6", "space_group": "P2_1/c", "share_of_atoms": 0.263, "formation_energy_eV_per_atom": -0.23}, {"formula": "C", "share_of_atoms": 0.158}], "energy_above_that_mixture_meV_per_atom": 192}, "measured": ["Measured at an unlisted temperature: a = 7.467 Å, b = 13.442 Å, c = 11.412 Å and β = 102.60° (Zhang et al., Acta Crystallographica E, 2011; COD 2228923). The relaxed volume is 5.1% smaller. In the measured cell, the relaxed fractional coordinates put every atom but H within 0.11 Å of its measured place, and every H within 0.27 Å. A measured place of H is often rough, above all where it was found with X-rays, which hardly see H and put it too near the atom that it is bonded to."], "notes_on_the_results": {"notes": ["DFT reaches this structure both by itself and after a learned potential has taken the relaxation's first steps. No distortion of lower symmetry was looked for, except any that an order of spins or orbitals brings, so the crystal may be unstable against one.", "Its volume ends 5% smaller than in the measured structure from which it began. The calculation leaves out thermal and zero-point expansion.", "The strongest bonds, judged by their lengths, form separate Zn₂C₈N₈H₁₆I₄ groups, and the shortest contact between those is H–H at 2.41 Å. Between atoms other than H it is C–N at 3.35 Å.", "No moments survive from a start with parallel spins.", "The band gap is indirect, from a point near k = (0.22, 0.06, 0.08) to a point near k = (0, 0.39, 0). At their nearest, the two edges' k-points lie 0.26 Å⁻¹ apart. The least direct gap lies at a point near k = (0, 0.34, 0). Here k is in the reciprocal axes of the conventional cell.", "Its band edges weren't searched for again with spin–orbit coupling, so its gap with that may be too wide."]}, "run_times": {"relaxation_and_ground_state": ["The learned potential PET-MAD, first guess at the structure, which DFT may not use (76 atoms): 25 s on 4 vCPUs (AMD EPYC).", "r²SCAN+rVV10 single point, 3 runs (76 atoms): from 11 s (6 k-points) to 40 s (12 k-points, spin-polarised) on 16 vCPUs (Intel Xeon), summing to 85 s.", "r²SCAN+rVV10 relaxation, 3 runs (76 atoms): from 13 s (40 k-points, 2 steps) to 29 s (6 k-points, 9 steps) on 16 vCPUs, summing to 69 s.", "r²SCAN+rVV10 single point with band energies, 3 runs (76 atoms, 12 k-points): from 27 s (bands at 10 k-points) to 78 s (bands at 59 k-points) on 16 vCPUs (Intel Xeon), summing to 2.4 min.", "r²SCAN+rVV10+SOC single point with band energies (76 atoms, 6 k-points, bands at 16 k-points): 82 s on 16 vCPUs (Intel Xeon).", "Together these used 1.7 vCPU-hours."]}}